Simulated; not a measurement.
{"formula": "Ag2In2TeSe3", "space_group": "C2", "property": "point defect", "of": {"defect": "Te on Se's site", "site": ["Se", "4c", 0.2507, 0.2659, 0.7412]}, "method": {"name": "HSE06 supercell at one k-point, with the atoms held where r²SCAN+rVV10 left them after a search in PBEsol, and corrected for its size", "program": "VASP 6.6.1, with our DFT code for the band gap and the permittivities, and pydefect 0.10.1 for the correction"}, "notes": ["Charges from +2 to −2 were calculated, in a supercell of 48 atoms whose images lie 11.5 Å apart. There, at one mean-value k-point, away from Γ, VASP relaxed 14 defect structures with PBEsol, and then, with r²SCAN+rVV10, the best at each charge that the defect held. A relaxation stops, often at its first step in the second functional, once it is predicted to gain under 4 meV more in the first or 8 meV in the second, and that gain is counted. One that runs out of steps may have up to 50 meV left. The size correction (after Kumagai and Oba) uses a static permittivity of 10.2 to 10.9 by axis, from our DFT code's perturbation theory with r²SCAN. That functional gives this crystal a direct gap of only 0.44 eV, so the permittivity is a rough one, from a coarse k-mesh that avoids the points of high symmetry. Of two sites it is on the one that is lowest at a charge of 0, by 0.04 eV in PBEsol. Its other charges were started only there, and on another site its levels may differ.", "An electron that might trap itself beside it wasn't sought. Only the nearest neighbours are listed, so longer bonds may be left out.", "The remaining notes are on the crystal's structure and ground state.", "r²SCAN+rVV10 puts Cu's and Ag's filled d levels too high, so such a compound's gap is typically 0.6 to 1.1 eV too narrow, and can close."], "structure": {"cell": {"a": 13.485, "b": 6.165, "c": 6.248, "beta": 116.81}, "sites": [["Ag", "4c", 0.1331, 0, 0.8679], ["In", "4c", 0.1272, 0.5196, 0.3848], ["Te", "2a", 0, 0.2526, 0], ["Se", "2b", 0, 0.7603, 0.5], ["Se", "4c", 0.2507, 0.2659, 0.7412]], "relaxed_in": "r²SCAN+rVV10", "starting_structure": "a calculated one from the Open Quantum Materials Database"}, "values": {"host_band_gap_eV": 0.93, "stable_charges": [0], "transition_levels": []}, "ground_state": {"method": "r²SCAN+rVV10", "program": "our DFT code", "energy_above_hull_meV_per_atom": 8, "magnetic_order": "none"}, "notes_on_the_results": {"notes": ["VASP then ran HSE06 on one of the defect's structures and on the perfect cell, with the atoms held. Those are the states that were stable in r²SCAN or might become so, and the hybrid hasn't tested any other charge. The valence-band top is the perfect cell's highest level, moved by r²SCAN's step from its k-point to the true top, and the gap of 0.9 eV is HSE06's by our DFT code. These values leave out spin–orbit coupling, which narrows the ground state's gap by 0.08 eV.", "The defect is neutral at every Fermi level, with no level found in the gap. No positive state was found to be stable in the gap. No negative state was found to be stable in the gap.", "Counting from the valence-band top, the study from r²SCAN+rVV10's energies, in the same gap, has no level in the gap.", "At a charge of 0, it has 2 Ag at 2.75 Å and 2 In at 2.77 Å, where Se had 2 In at 2.61 Å and 2 Ag at 2.65 Å."], "on_the_method": {"known_error": "This sort of defect wasn't checked systematically, but donors' levels deeper than 0.1 eV were 0.3 eV from measured ones on average, and anion vacancies' 0.5 eV."}}, "run_times": {"this_property": ["Our DFT code, r²SCAN single point, 2 runs (8 atoms): 10 s (36 k-points) and 22 s (180 k-points) on 4 vCPUs (AMD EPYC).", "Our DFT code, r²SCAN single point with band energies (8 atoms, 96 k-points, bands at 180 k-points): 14 s on 16 vCPUs (AMD EPYC).", "Our DFT code, r²SCAN single point with band energies, 3 runs (8 atoms, 96 k-points): from 13 s (bands at 6 k-points) to 16 s (bands at 15 k-points) on 4 vCPUs (AMD EPYC), summing to 43 s.", "Our DFT code, HSE06 single point with band energies (8 atoms, 75 k-points, bands at 1 k-point): 2.5 min on 16 vCPUs (AMD EPYC).", "Our DFT code, HSE06 single point (8 atoms, 75 k-points): 1.9 min on 16 vCPUs (AMD EPYC).", "Our DFT code, r²SCAN single point with band energies (8 atoms, 75 k-points, bands at 4 k-points): 13 s on 4 vCPUs (AMD EPYC).", "Our DFT code, r²SCAN DFPT permittivity and Born charges with their ground state (8 atoms, 32 k-points): 1.9 min on 16 vCPUs (AMD EPYC).", "Our DFT code, r²SCAN DFPT Γ-point phonons with their ground state (8 atoms, 32 k-points): 12 min on 16 vCPUs (AMD EPYC).", "pydefect, finite-size charge corrections, 11 runs: 2 to 3 s each on 4 vCPUs, summing to 23 s.", "Its runs, timed or not, include those on the perfect crystal, and the semilocal search for the defect's structures."]}}